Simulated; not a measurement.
{"formula": "CdCr2S4", "space_group": "Fd-3m", "property": "the band gap in LAK, TASK, mTASK or HLE17, semilocal stand-ins for a hybrid", "method": {"name": "a meta-GGA made for gaps, starting from the crystal as relaxed in r²SCAN", "program": "VASP 6.6.1", "settings": {"functional": "TASK"}, "run_in": "TASK", "in_general": "Each meta-GGA is self-consistent on the ground state's structure and magnetic order, without spin–orbit coupling. In our tests against measured gaps, mean errors for s–p semiconductors and wide-gap insulators were: TASK +0.1 and −0.5 eV, mTASK +0.4 and +0.5, LAK −0.2 and −2.4, HLE17 −0.3 and −1.7, and r²SCAN −0.6 and −2.5. All were low for oxides with empty d shells, and TASK averaged −0.7 in oxides and fluorides. VASP gives the levels, and our own scripts find the band edges. Any check in GPAW calls Libxc through a wrapper of our own for LAK and HLE17, and makes some of its PAW files afresh."}, "structure": {"origin_choice": 2, "cell": {"a": 10.284}, "sites": [["Cd", "8a", 0.125, 0.125, 0.125], ["Cr", "16d", 0.5, 0.5, 0.5], ["S", "32e", 0.2652, 0.2652, 0.2652]], "relaxed_in": "r²SCAN", "starting_structure": "a measured one from the Crystallography Open Database"}, "values": {"band_gap_in_TASK_in_eV": 1.31, "excess_of_the_least_direct_gap_over_the_band_gap_in_TASK_in_eV": 0.14}, "notes_on_the_results": {"notes": ["Band gap in TASK, by VASP, on the structure and in the magnetic order that r²SCAN gave: 1.31 eV, indirect, from a point near k = (0.33, 0.33, 0) to a point near k = (0.89, 0, 0). Both edges belong to the majority spin. The least direct gap within one spin is 1.45 eV, at a point near k = (0.78, 0, 0). Here k is in the reciprocal axes of the conventional cell.", "Band gap in r²SCAN itself, by our DFT code in the ground state: 1.31 eV, from the top of the valence bands at a point near k = (0.33, 0.33, 0) in the majority spin to the bottom of the conduction bands at Γ in the other.", "Moments within atomic spheres in TASK: Cr 3.04 μB (r²SCAN has 2.81), S 0.18 μB (r²SCAN has 0.07)."]}, "run_times": {"this_calculation": ["VASP, TASK ground state and band-edge search, including its r²SCAN start (14 atoms, 4×4×4 k-mesh, spin-polarised): 23 min on 16 vCPUs (AMD EPYC)."]}}